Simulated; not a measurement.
{"formula": "Nb3Al", "space_group": "Pm-3n", "property": "dilute substitutional solute", "of": {"solute": "As"}, "method": {"name": "r²SCAN supercell, relaxed in a fixed cell and corrected for its strain", "program": "dft", "known_error": "In pure non-magnetic metals, plain r²SCAN missed 22 measured heats of solution by 0.13 eV on average and up to 0.5, 32 changes of volume by 0.6 Å³ and up to 3.8, with transition metals' the worst, and 18 bindings with a vacancy by 0.07 eV and up to 0.2, and all three heats at saturation were 0.3 to 0.7 eV too high; no compound was checked."}, "notes": ["One atom of As took the place of one of Al or Nb in a supercell of 64 atoms that repeats every 10.4 Å, and the atoms were relaxed in the fixed cell. Each of two unlike sites was calculated."], "values": {"replaces": "Al", "heat_of_solution_from_its_element_eV": -1.79, "chemical_potential_of_the_replaced_atom_for_that_heat_from_its_element_eV": -1.05, "heat_of_solution_at_saturation_eV": 0.24, "change_of_volume_Å3_per_solute_atom": -2.2, "strongest_binding_with_a_neighbouring_vacancy_that_is_not_rare_at_that_chemical_potential_eV": null}, "structure": {"cell": {"a": 5.184}, "sites": [["Nb", "6c", 0.25, 0, 0.5], ["Al", "2a", 0, 0, 0]], "relaxed_in": "r²SCAN", "starting_structure": "a calculated one from the Materials Project"}, "ground_state": {"method": "r²SCAN", "program": "dft", "energy_above_hull_meV_per_atom": 37, "magnetic_order": "none"}, "notes_on_the_results": {"notes": ["With a lone vacancy of Al, a check fails. The crystal itself has a lower form, into which the defect lets it relax. With the atom put back, the supercell of 64 atoms relaxes to 4 meV per atom under the crystal, or 0.23 eV in all. There Nb has moved furthest, by 0.06 Å, and to within 0.1 Å the space group is R-3. In a metal, so small a gain may come from the sampling of k-points. So any figure below for the binding energy is only as calculated, and doesn't count as a value.", "Its heat of solution on Al is −1.79 eV, counted from black As (space group Cmce, not its usual form), so dissolving it gives off heat. By these energies the host lies above a mixture of other phases, and so can't grow in equilibrium. The conditions that those would set stand in for its growth, with a chemical potential, counted from the element at 0 K, of −1.05 eV for Al. The heat would be −0.69 eV on Nb. At saturation the heat on Al is 0.24 eV, with chemical potentials, counted from the elements at 0 K, of −2.03 eV for As and −1.05 eV for Al, in equilibrium with elemental Nb, solid Nb₂Al from the Materials Project and solid Nb₃As from the Materials Project. The higher the heat at saturation, the less dissolves. The host lies 37 meV per atom above its competing phases of other formulas, and is taken as level with them for the chemical potentials, which is a convention: setting them by the host and some of those phases could move a heat by many times that much.", "With the As on Al, relaxing moves the nearest atoms: 12 Nb by 0.02 Å inwards. The As stays on the site, and as nearest neighbours has 12 Nb at 2.88 Å. By the cell's stress and the host's bulk modulus, each atom of As would shrink the crystal by 2.2 Å³, or 12% of a mean atom's volume. This state has no moments, and no run started with one on the solute.", "On Nb the As would change the volume by −0.5 Å³, and has 2 Nb at 2.60 Å and 4 Al at 3.00 Å.", "Its binding energy with a vacancy of Nb at 2.90 Å is 0.09 eV, so they attract. There the As, which is on Al, moves 0.09 Å away from the empty site. With other neighbours it is −0.06 eV for Al at 4.49 Å. Each is counted from the solute and the vacancy in cells of their own, with every cell corrected for its strain. A lone vacancy takes 2.17 eV on Nb and 2.92 eV on Al, in the growth for which the heat of solution is given. A kind that takes over 0.3 eV more than the cheapest is rare, and its binding doesn't count. Each cell is also set against the host as that relaxes once the cell's defects are undone. Against the undistorted host, the binding of 0.09 eV would be 0.28 eV.", "With a vacancy of Al at 4.49 Å, a check fails. The crystal itself has a lower form, into which the defect lets it relax. With the atom put back, the supercell of 64 atoms relaxes to 3 meV per atom under the crystal, or 0.20 eV in all. There Nb has moved furthest, by 0.06 Å, and to within 0.1 Å the space group is R-3. In a metal, so small a gain may come from the sampling of k-points. That bears only on the figures for a pair that doesn't count.", "No site between the atoms was calculated. Each cell was relaxed again after the As, or a lone vacancy's neighbour, had been pushed 0.3 Å off its place, so that no symmetry could hold it. That lowered the cell's energy by 0.26 eV for the lone vacancy of Al, and the results above are for that form. A lower form may still have been missed. Zero-point motion and the entropy of vibrations are left out."]}, "run_times": {"this_property": ["Choice of a supercell: 3 s on 16 vCPUs (AMD EPYC).", "r²SCAN single point (8 atoms, 1,024 k-points): 6 s on 4 vCPUs (AMD EPYC).", "r²SCAN single point, 2 runs (8 atoms, 1,024 k-points): 8 s each on 4 vCPUs (AMD EPYC).", "r²SCAN single point, 17 runs: from 26 s (64 atoms, 3×3×3 k-mesh, spin-polarised) to 3.9 min (63 atoms, 128 k-points) on 16 vCPUs, summing to 31 min.", "r²SCAN relaxation in a fixed cell, 19 runs (3×3×3 k-mesh): from 16 s (64 atoms, 4 steps) to 5.7 min (63 atoms, 10 steps) on 16 vCPUs, summing to 31 min.", "Together these used 17 vCPU-hours.", "Its runs, timed or not, include those on the perfect crystal, but not any shared ones behind its elements' energies and its competing phases."]}}